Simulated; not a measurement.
{"material": "amorphous SiO₂/largely crystalline HfO₂ with an oxide layer of 75% Sr and 25% Ta", "family": "dipole layers between amorphous silica and largely crystalline hafnia", "design": {"dopant": "Sr", "codopant": "Ta", "share": 25}, "added_cations_1e14_per_cm2": {"Sr": 5.44, "Ta": 1.81}, "method": "Learned potentials made this structure. NEP89 quenched the two films, and PET-MAD relaxed them, and then, with every mass set to 25 u, melted the middle of the stack at 5000 K, held it at 3200 K for 4.5 ps, cooled it to 1400 K in 9 ps and then to 100 K, and relaxed it. r²SCAN at 500 eV (PAW, Γ point, dipole correction) then relaxed it for up to 12 steps, towards 0.12 eV/Å. Atoms tagged 0 stayed where the potentials put them, and those tagged 2 moved as one body. The undoped stacks' and crystalline oxides' values were calculated beforehand in the DFT code, with the same PAW files. A threshold shift is the vacuum step of a blank, which is the same stack with a layer of HfO₂, less this stack's.", "check_against_measurements": "This method missed its check: for six elements, differences between mean shifts were 0.32 V off, where 0.25 was allowed and predicting no change gives 0.44. That supports a large change's direction, and not its size. The other quantities are unchecked. Measured with Sr alone, in other stacks: the most negative of five caps of unknown dose (Kirsch et al., Applied Physics Letters, 2008), whose shifts were 0.25 to 0.6 V in size (Sivasubramani et al., VLSI Symposium 2007).", "limits": "There is no silicon channel, gate metal or fixed charge, and the layer was put at the interface by hand. The potentials have no explicit long-range electrostatics. PET-MAD's energies favour large dipoles more than r²SCAN's do, so it probably exaggerates differences between layers. The slab's free faces can set its gap. The melt's height is fixed by an assumed volume for each oxide, which the added thickness mostly repeats.", "note": "This is one small glass. Its step scatters from glass to glass by 0.6 to 1.2 V, depending on the layer, so only the mean of many is a prediction. A state's shares are as the DFT code divides it among the atoms, and another division would give other shares.", "zero_of_the_shifts": "The blank only adds HfO₂ to HfO₂, which should shift nothing, yet its vacuum step lies 0.26 ± 0.05 V from that of the stack with no layer, for an unknown cause. So the zero of these shifts is unsure by about that much, and those from the blank were mostly more negative than the measured ones.", "threshold_shift_of_all_cells_V": {"mean": -0.908, "standard_error": 0.078, "cells": 128, "mean_from_the_stack_with_no_layer": -0.643}, "r2SCAN": {"vacuum_step_hafnia_less_silica_eV": -0.222, "slab_gap_eV": 3.644, "highest_filled_state_shares": {"Si": 0.02, "O": 0.95, "Hf": 0.0, "Sr": 0.03, "Ta": 0.0}, "lowest_empty_state_shares": {"Si": 0.18, "O": 0.64, "Hf": 0.06, "Sr": 0.11, "Ta": 0.01}, "threshold_shift_V": -1.631, "largest_force_left_eV_per_angstrom": 0.096, "dopants": {"Sr": {"effective_coordination_number": 4.62, "oxygen_bond_angstrom": 2.481, "share_of_its_oxygens_on_Si": 0.65, "share_of_its_oxygens_on_Hf": 0.31}, "Ta": {"effective_coordination_number": 4.92, "oxygen_bond_angstrom": 1.932, "share_of_its_oxygens_on_Si": 0.18, "share_of_its_oxygens_on_Hf": 0.64}}, "Si_O_Si_bridges": 43, "oxygens_on_one_Si": 10, "O_O_bonds": 0}, "structure_from_the_learned_potentials": {"cell_angstrom": [10.5, 10.5, 29.0], "elements": "Si Si Si O O O O O Si O O O O O O O O O Si O Si O O O Si O O O O O Si O Si O O Si Si O Si Si Si O O O Si O O O Si O O Si O Si Si O O O O O O O O Si O O O Si Si O Si Si Hf O O Hf Hf O Hf O O O O O O Hf O Hf O Hf Hf O O Hf Hf O O O O Hf O O Hf O O O O Hf Hf Hf O Hf O O O O O Hf O O O O O Hf O Hf Hf O Hf O O O Hf O Hf O O O O O Hf O O O O O O O O Sr O Ta O O O Ta Sr Sr Sr O Sr Sr O", "tags": "1010001100100101101101001010101101011000111101100110110100011001010110001221222122211212222212121222111211211122111121211121212211112222212111211111111111111111111", "positions_angstrom": [[6.248, 7.191, 13.108], [5.356, 6.507, 5.747], [5.616, 1.492, 9.1], [4.18, 5.397, 5.586], [1.628, 4.806, 5.514], [1.114, 8.47, 7.681], [4.803, 2.066, 10.379], [5.56, 3.309, 12.708], [8.049, 5.33, 5.958], [6.78, 2.412, 8.411], [1.04, 2.329, 14.08], [6.089, 2.103, 5.894], [2.906, 4.525, 7.81], [3.244, 1.916, 12.515], [0.042, 10.028, 5.882], [8.009, 2.68, 10.721], [7.698, 6.519, 12.599], [6.75, 5.894, 5.153], [2.784, 5.641, 9.026], [6.445, 8.792, 13.058], [1.043, 8.726, 6.088], [5.511, 7.814, 9.645], [2.514, 9.02, 5.529], [9.442, 9.755, 8.215], [0.391, 1.532, 9.474], [4.476, 9.098, 7.433], [5.08, 6.604, 12.124], [7.927, 3.803, 6.467], [5.853, 6.717, 14.586], [8.487, 1.21, 6.664], [9.218, 3.748, 10.493], [1.707, 0.92, 10.015], [0.017, 8.71, 8.838], [9.322, 4.529, 11.887], [3.513, 2.834, 5.873], [2.35, 1.444, 13.883], [8.045, 1.022, 10.656], [0.571, 7.324, 5.428], [4.574, 1.642, 6.246], [4.758, 7.742, 8.267], [4.79, 2.114, 12.045], [2.021, 10.372, 13.617], [6.719, 0.461, 9.812], [5.398, 0.64, 12.61], [0.358, 5.767, 5.867], [0.049, 3.103, 9.879], [0.868, 8.676, 10.24], [5.62, 6.753, 7.329], [9.351, 6.058, 8.393], [1.347, 5.973, 9.79], [8.735, 4.938, 9.424], [4.083, 9.208, 5.852], [3.772, 5.295, 10.319], [9.297, 5.932, 12.692], [9.804, 0.37, 7.086], [9.555, 7.424, 9.177], [4.896, 7.964, 5.127], [0.142, 5.61, 7.488], [4.504, 1.344, 7.851], [9.539, 0.766, 10.114], [2.589, 7.383, 11.566], [0.369, 1.413, 7.791], [4.37, 0.25, 5.428], [3.541, 6.021, 11.847], [9.456, 5.36, 5.132], [10.368, 6.887, 11.891], [3.315, 7.041, 8.433], [1.101, 7.173, 10.903], [6.749, 10.399, 13.142], [8.207, 6.273, 7.279], [3.06, 4.377, 6.186], [7.349, 2.369, 6.875], [6.644, 7.666, 18.373], [9.897, 5.185, 23.816], [6.401, 7.992, 23.872], [8.175, 10.175, 19.76], [1.151, 9.143, 23.441], [9.899, 10.435, 23.817], [8.148, 3.892, 23.445], [2.945, 3.722, 19.936], [1.149, 7.673, 22.05], [1.148, 5.149, 21.858], [2.898, 5.185, 23.812], [7.392, 0.571, 17.993], [6.454, 1.043, 20.283], [2.899, 1.309, 22.342], [2.854, 9.029, 19.917], [8.151, 9.142, 23.445], [6.396, 2.742, 23.873], [6.398, 1.306, 22.347], [1.149, 3.893, 23.44], [8.147, 2.422, 22.059], [6.396, 3.775, 19.999], [2.9, 6.559, 22.342], [8.17, 4.823, 19.669], [4.658, 10.398, 21.859], [6.534, 9.014, 19.979], [2.9, 7.995, 23.867], [4.654, 5.149, 21.86], [4.65, 3.893, 23.442], [1.227, 3.428, 18.029], [2.896, 6.301, 20.203], [1.187, 10.169, 19.727], [8.15, 7.672, 22.056], [3.137, 7.554, 16.304], [8.49, 8.832, 18.201], [8.148, 5.146, 21.862], [2.792, 7.519, 18.428], [10.019, 7.557, 18.785], [2.966, 2.23, 18.542], [4.652, 7.673, 22.054], [9.897, 1.307, 22.345], [1.05, 6.243, 18.253], [9.93, 3.781, 19.807], [2.814, 5.151, 12.893], [6.352, 6.284, 20.005], [8.148, 10.397, 21.862], [6.334, 2.222, 18.672], [6.398, 5.183, 23.819], [9.829, 1.084, 19.933], [3.88, 4.753, 15.47], [1.353, 0.936, 18.136], [1.148, 10.398, 21.858], [10.036, 2.245, 18.248], [9.902, 7.994, 23.868], [4.683, 9.969, 19.757], [4.653, 9.143, 23.443], [1.147, 2.422, 22.051], [1.185, 4.837, 19.698], [6.75, 8.71, 16.515], [4.73, 3.343, 18.073], [9.924, 6.248, 20.292], [6.4, 6.556, 22.346], [4.65, 2.424, 22.053], [9.898, 6.558, 22.344], [6.4, 10.433, 23.821], [2.9, 10.436, 23.811], [8.456, 6.278, 18.206], [2.897, 2.745, 23.866], [9.517, 0.964, 16.718], [4.64, 4.915, 19.654], [2.848, 1.066, 20.225], [9.9, 2.744, 23.87], [9.972, 9.038, 20.182], [9.338, 8.946, 15.61], [8.111, 3.217, 18.152], [3.891, 5.821, 17.991], [7.937, 0.326, 12.119], [6.175, 6.096, 17.094], [2.848, 10.027, 11.43], [4.608, 0.872, 18.329], [4.531, 6.297, 16.119], [3.255, 1.587, 15.251], [9.728, 5.724, 14.197], [7.161, 0.337, 14.677], [8.064, 10.084, 16.292], [1.446, 4.494, 14.689], [6.31, 5.652, 10.148], [8.161, 6.705, 15.69], [1.074, 8.777, 18.113], [1.07, 10.156, 15.871], [5.185, 2.799, 15.049], [4.713, 8.357, 18.419]]}, "structure_after_r2SCAN": {"cell_angstrom": [10.5, 10.5, 29.0], "elements": "Si Si Si O O O O O Si O O O O O O O O O Si O Si O O O Si O O O O O Si O Si O O Si Si O Si Si Si O O O Si O O O Si O O Si O Si Si O O O O O O O O Si O O O Si Si O Si Si Hf O O Hf Hf O Hf O O O O O O Hf O Hf O Hf Hf O O Hf Hf O O O O Hf O O Hf O O O O Hf Hf Hf O Hf O O O O O Hf O O O O O Hf O Hf Hf O Hf O O O Hf O Hf O O O O O Hf O O O O O O O O Sr O Ta O O O Ta Sr Sr Sr O Sr Sr O", "tags": "1010001100100101101101001010101101011000111101100110110100011001010110001221222122211212222212121222111211211122111121211121212211112222212111211111111111111111111", "positions_angstrom": [[6.389, 7.202, 12.942], [5.356, 6.507, 5.747], [5.616, 1.498, 9.107], [4.18, 5.397, 5.586], [1.628, 4.806, 5.514], [1.114, 8.47, 7.681], [4.78, 2.064, 10.388], [5.896, 3.392, 12.509], [8.049, 5.33, 5.958], [6.78, 2.412, 8.411], [1.263, 2.516, 14.277], [6.089, 2.103, 5.894], [2.906, 4.525, 7.81], [3.575, 2.208, 12.899], [0.042, 10.028, 5.882], [8.091, 2.695, 10.668], [7.845, 6.53, 12.466], [6.75, 5.894, 5.153], [2.8, 5.64, 9.026], [6.509, 8.804, 12.826], [1.043, 8.726, 6.088], [5.538, 7.797, 9.626], [2.514, 9.02, 5.529], [9.442, 9.755, 8.215], [0.456, 1.563, 9.454], [4.476, 9.098, 7.433], [5.18, 6.574, 12.034], [7.927, 3.803, 6.467], [6.042, 6.757, 14.424], [8.487, 1.21, 6.664], [9.297, 3.76, 10.453], [1.78, 1.0, 10.037], [0.017, 8.71, 8.838], [9.482, 4.543, 11.824], [3.513, 2.834, 5.873], [2.581, 1.654, 14.176], [8.111, 1.044, 10.596], [0.571, 7.324, 5.428], [4.574, 1.642, 6.246], [4.758, 7.742, 8.267], [4.966, 2.217, 12.052], [2.375, 10.594, 13.779], [6.749, 0.487, 9.799], [5.492, 0.682, 12.51], [0.358, 5.767, 5.867], [0.121, 3.138, 9.811], [0.896, 8.728, 10.213], [5.62, 6.753, 7.329], [9.351, 6.058, 8.393], [1.38, 6.004, 9.789], [8.753, 4.93, 9.403], [4.083, 9.208, 5.852], [3.798, 5.292, 10.303], [9.446, 5.948, 12.615], [9.804, 0.37, 7.086], [9.563, 7.424, 9.173], [4.896, 7.964, 5.127], [0.142, 5.61, 7.488], [4.504, 1.344, 7.851], [9.61, 0.789, 10.07], [2.715, 7.5, 11.458], [0.369, 1.413, 7.791], [4.37, 0.25, 5.428], [3.603, 6.099, 11.8], [9.456, 5.36, 5.132], [10.484, 6.964, 11.868], [3.315, 7.041, 8.433], [1.203, 7.238, 10.869], [6.824, 10.388, 13.006], [8.207, 6.273, 7.279], [3.06, 4.377, 6.186], [7.349, 2.369, 6.875], [6.832, 7.541, 18.149], [10.122, 5.028, 23.478], [6.626, 7.835, 23.533], [8.403, 10.043, 19.456], [1.376, 8.986, 23.102], [10.124, 10.278, 23.479], [8.373, 3.735, 23.106], [3.187, 3.535, 19.421], [1.374, 7.516, 21.711], [1.372, 4.992, 21.52], [3.123, 5.028, 23.473], [7.63, 0.45, 17.716], [6.671, 0.911, 19.959], [3.124, 1.152, 22.003], [3.051, 8.869, 19.636], [8.376, 8.985, 23.106], [6.621, 2.585, 23.534], [6.623, 1.149, 22.008], [1.373, 3.736, 23.101], [8.372, 2.264, 21.72], [6.618, 3.635, 19.676], [3.125, 6.402, 22.003], [8.411, 4.665, 19.354], [4.882, 10.241, 21.521], [6.737, 8.907, 19.675], [3.125, 7.838, 23.529], [4.879, 4.992, 21.522], [4.874, 3.736, 23.104], [1.403, 3.329, 17.586], [3.101, 6.115, 19.877], [1.416, 10.066, 19.412], [8.375, 7.515, 21.717], [3.249, 7.458, 16.024], [8.71, 8.692, 17.89], [8.373, 4.989, 21.523], [2.977, 7.391, 18.166], [10.223, 7.422, 18.516], [3.217, 2.061, 17.91], [4.876, 7.516, 21.715], [10.122, 1.15, 22.006], [1.246, 6.098, 17.916], [10.176, 3.613, 19.46], [2.779, 5.334, 12.851], [6.559, 6.145, 19.717], [8.373, 10.24, 21.524], [6.57, 2.097, 18.353], [6.623, 5.026, 23.48], [10.06, 0.938, 19.588], [4.135, 4.746, 15.131], [1.541, 0.796, 17.774], [1.372, 10.241, 21.519], [10.272, 2.117, 17.886], [10.127, 7.837, 23.529], [4.858, 9.865, 19.436], [4.878, 8.986, 23.104], [1.372, 2.265, 21.712], [1.435, 4.657, 19.334], [6.876, 8.622, 16.296], [5.045, 3.234, 17.634], [10.145, 6.069, 19.966], [6.625, 6.399, 22.007], [4.874, 2.266, 21.714], [10.123, 6.401, 22.005], [6.624, 10.276, 23.482], [3.125, 10.278, 23.472], [8.652, 6.149, 17.934], [3.122, 2.588, 23.527], [9.699, 0.792, 16.405], [4.857, 4.742, 19.308], [3.098, 0.897, 19.817], [10.124, 2.587, 23.531], [10.184, 8.892, 19.894], [9.428, 8.82, 15.257], [8.342, 3.098, 17.812], [4.045, 5.682, 17.677], [8.046, 0.334, 12.045], [6.346, 5.968, 16.864], [2.925, 10.174, 11.52], [4.873, 0.732, 17.969], [4.715, 6.262, 15.887], [3.397, 1.801, 15.642], [9.892, 5.715, 14.106], [7.212, 0.307, 14.533], [8.203, 9.965, 16.038], [1.61, 4.724, 14.859], [6.322, 5.548, 10.095], [8.292, 6.627, 15.514], [1.271, 8.638, 17.84], [1.135, 9.87, 15.678], [5.472, 2.839, 14.98], [4.896, 8.208, 18.128]]}, "run_times": ["melt and quench of 2 cells with the learned potential PET-MAD, 64 runs (163 atoms): 2,571 to 5,003 s each on 4 vCPUs (AMD EPYC, Intel Xeon).", "r²SCAN relaxation, 128 runs (163 atoms): 130 to 856 s each on 16 vCPUs (AMD EPYC, Intel Xeon).", "HSE06 single point, 4 runs (163 atoms): 419 to 709 s each on 16 vCPUs (AMD EPYC, Intel Xeon)."]}